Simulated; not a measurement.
{"formula": "NaLiHSiB3O8", "space_group": "P2_1/c", "property": "the elastic constants, and the bulk, shear and Young's moduli", "method": {"name": "small strains, starting from the crystal as relaxed in r²SCAN+D3", "program": "our DFT code", "run_in": "r²SCAN+D3", "as_run": ["Our DFT code strained the relaxed crystal, in r²SCAN+D3."], "in_general": "The cell is strained slightly along each independent direction, its atoms are relaxed, and the elastic constants are read from the stresses, in the ground state's own method and magnetic order. The moduli are Hill's means for a dense polycrystal at 0 K. They say how a perfect crystal gives at first, and nothing of when it yields or breaks. Our DFT code, VASP or ABINIT gives the forces and stresses, and our own scripts fit the constants to them. Outside our DFT code they also relax the atoms, and they correct VASP's stress for its cutoff."}, "notes": ["Our DFT code strained the relaxed crystal, in r²SCAN+D3."], "values": {"bulk_modulus_in_GPa": 58, "shear_modulus_in_GPa": 38, "Young's_modulus_in_GPa": 94}, "structure": {"cell": {"a": 6.707, "b": 13.744, "c": 7.617, "beta": 124.03}, "sites": [["Na", "4e", 0.0292, 0.008, 0.2439], ["Li", "4e", 0.458, 0.1987, 0.1328], ["H", "4e", 0.3109, 0.6154, 0.047], ["Si", "4e", 0.0433, 0.7478, 0.7045], ["B", "4e", 0.2324, 0.1505, 0.6877], ["B", "4e", 0.3185, 0.6494, 0.5797], ["B", "4e", 0.4642, 0.0046, 0.7138], ["O", "4e", 0.0267, 0.1529, 0.7104], ["O", "4e", 0.1232, 0.6574, 0.3561], ["O", "4e", 0.1875, 0.2223, 0.5258], ["O", "4e", 0.2474, 0.0504, 0.6199], ["O", "4e", 0.2762, 0.7163, 0.7058], ["O", "4e", 0.3176, 0.5458, 0.6439], ["O", "4e", 0.4529, 0.1717, 0.8875], ["O", "4e", 0.4687, 0.5917, 0.1597]], "relaxed_in": "r²SCAN+D3", "starting_structure": "a measured one from the Crystallography Open Database"}, "notes_on_the_results": {"notes": ["Elastic constants in GPa (atoms relaxed under strains of about 1%, x along a and y in the plane of a and b): C₁₁ = 126, C₁₂ = 27.7, C₁₃ = 9.6, C₂₂ = 110, C₂₃ = 42.2, C₃₃ = 131, C₄₄ = 35.2, C₅₅ = 44.6, C₆₆ = 31.0, C₁₅ = 4.7, C₂₅ = 3.0, C₃₅ = 17.2, C₄₆ = 13.5.", "A polycrystal, by Hill's mean: bulk modulus 57.5 GPa, shear modulus 38.3 GPa, Young's modulus 94.0 GPa, Poisson's ratio 0.23."]}, "run_times": {"this_calculation": ["Our DFT code, r²SCAN+D3 relaxation in a fixed cell for the elastic constants, 9 runs (60 atoms, 40 k-points): from 39 s to 2.5 min (both of those: 7 steps) on 16 vCPUs, summing to 9.3 min."]}}